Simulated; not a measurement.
{"formula": "CsCeFeS3", "space_group": "P2_1/m", "property": "band gap", "method": {"name": "HSE06, without phonons or spin–orbit coupling", "program": "dft", "known_error": "In our tests on 44 magnetic insulators of 3d metals, HSE06 missed the measured gap, mostly an edge of absorption, by 0.7 eV on average, and was usually too wide."}, "notes": ["Whether the gap is direct is judged in the zone of the magnetic cell, which is twice as large as the crystal's primitive cell and folds its bands.", "HSE06 can open a false gap in a magnetic chalcogenide, pnictide or intermetallic compound of V, Cr, Fe, Co or Ni that is really a metal, or make a real gap far too wide: in one of our tests three times the measured one.", "The remaining notes are on the crystal's structure and ground state.", "r²SCAN leaves the 4f electron of trivalent Ce at the Fermi level, which can make an insulator a metal. A partly filled 4f shell has several states in r²SCAN, and a calculation can end in one that is up to 0.1 eV per atom above the lowest.", "r²SCAN's large moments can open a gap in a chalcogenide or pnictide of Fe, Co or Ni that is really a metal, as FeSe is, though a real gap may also be over twice as wide.", "r²SCAN+rVV10 can choose the wrong magnetic order, or give one to a crystal that really has none.", "r²SCAN puts the magnetic metals Cr, Fe and Co too low in energy beside many of their compounds, so this crystal's energy above the hull may be too high."], "caution": "The crystal's structure or ground state is in some doubt; see the notes after the results.", "values": {"band_gap_eV": 2.34, "gap_type": "direct", "least_direct_gap_eV": 2.34}, "structure": {"cell": {"a": 9.528, "b": 4.076, "c": 9.603, "beta": 108.84}, "sites": [["Cs", "2e", 0.2004, 0.25, 0.2327], ["Ce", "2e", 0.668, 0.25, 0.1529], ["Fe", "2e", 0.0744, 0.25, 0.591], ["S", "2e", 0.1257, 0.25, 0.8434], ["S", "2e", 0.5346, 0.25, 0.8453], ["S", "2e", 0.8257, 0.25, 0.4675]], "relaxed_in": "r²SCAN+rVV10", "starting_structure": "a calculated one from the Alexandria database"}, "ground_state": {"method": "r²SCAN+rVV10", "program": "dft", "energy_above_hull_meV_per_atom": 54, "band_gap_eV": 0.07, "magnetic_order": "antiferromagnetic"}, "notes_on_the_results": {"notes": ["HSE06's result is from a start with the d or f orbitals filled another way.", "From the usual start a spin shrank or turned over, and the run ended 8 meV per atom higher, with no atom moved.", "The remaining notes are on the crystal's structure and ground state.", "In its magnetic order, a distortion shifts atoms by up to 0.07 Å, which is averaged out in the structure that is given."]}, "run_times": {"this_property": ["HSE06 single point with band energies, 2 runs (24 atoms, 12 k-points, bands at 8 k-points, spin-polarised): 26 to 36 min each on 32 vCPUs (Intel Xeon).", "PBEsol+U single point, 2 runs (24 atoms, 8 k-points, spin-polarised): 1.9 to 21 min each on 4 vCPUs (Intel Xeon).", "PBEsol+U search for the lowest filling of the orbitals (24 atoms, 8 k-points, spin-polarised, light settings): 15 min on 4 vCPUs (Intel Xeon).", "Together these used 36 vCPU-hours."]}}